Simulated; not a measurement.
{"material": "amorphous Ga₀.₆Ti₀.₄O₁.₇ on monolayer WSe₂", "family": "amorphous insulators on monolayer channels", "design": {"channel": "WSe2", "host": "Ga", "guest": "Ti", "share": 0.4, "nitrogen": 0}, "what": "band alignment of amorphous Ga₀.₆Ti₀.₄O₁.₇ and monolayer WSe₂, as the mean of 16 stacks", "method": "A stack is periodic, with one perfect trigonal prismatic sheet of 12 formula units between the two faces of a film of the insulator. The film was melted and quenched alone by the learned potential PET-MAD, with every mass set to 25 u, and four hydrogens on each face, which extra anions balance (two H₂O in an oxide). Restraints kept it within 21 Å, the anions apart, and each hydrogen on an anion near its face. That potential, with D3's dispersion, laid the sheet on the film and set the stack's height. Then r²SCAN+rVV10 relaxed its atoms for up to about eight steps at Γ, and r²SCAN at one other k-point lined up the sheet and the film's middle by the potentials at their atoms. The insulator's edges are medians over 6 cells of the glass alone, which PET-MAD quenched and r²SCAN relaxed. They are from PBE0 with 1/ε∞ of exact exchange, in one snapshot of PET-MAD's zero-point and 300 K vibrations. The sheet is cut from the 2H crystal, as r²SCAN+rVV10 relaxes that. Its edges are the free sheet's in HSE06, each moved as spin–orbit coupling moves r²SCAN's. The code is our DFT code, but for the crystal, the spin–orbit shifts and the glass's ε∞, which are VASP's. The optical permittivity is from r²SCAN in VASP.", "check_against_measurements": {"summary": "This method failed its check, against 20 barriers for holes by photoemission on MoS₂ and WS₂ of one or more layers. A change of insulator was 1.31 eV off (root mean square), where 0.5 was allowed and predicting no change gives 1.28. The values were 1.0 eV off, and the worst, one each of TiO₂ and ZnO, 2.5 eV. Three changes of channel on silica were 0.95 eV off, against 0.57. Six conduction edges by internal photoemission were from 0.4 eV too low to 1.4 eV too high. These figures are from before hydrogen was tethered to the anions in the melt. The channel's gap, which the barrier for electrons subtracts, is unchecked, as are the density, the permittivity and the bonds.", "properties": {}}, "caveats": ["The barriers rest on the dipoles of the film's faces, which the potential and the assumed amount of hydrogen set, and the standard errors leave that out. The potential feels no long-range field, and nothing keeps a film unpolarised. So a stack's barriers are for the film's middle, between faces whose own can differ by 2 eV. An insulator that is grown on a sheet may meet it quite differently, and its screening of the sheet's gap isn't included.", "A stack has a gap if r²SCAN gives it over 0.3 eV at its one k-point. The others are averaged in, and the mean is unsound if they are the majority.", "By our own rule, a cell is partly crystallised if its cations' strongest Bragg peak is over half a perfect crystal's. Glassy ones have 0.15 to 0.4 of it, and some lie between.", "The hybrid's gaps of these glasses can miss those of real films by about 2 eV either way. Silica's is 9.9 eV against a measured 8.9 (Afanas'ev and Stesmans, 2000).", "The quick quench leaves defects in some films, such as molecules of water, or silicon with under four anions."], "percent_of_stacks_with_a_gap": 100.0, "channel_gap_ev": 1.763, "values": {"electron_barrier_ev": 0.249, "hole_barrier_ev": 3.554, "insulator_gap_ev": 5.566, "density_g_cm3": 4.125, "optical_permittivity": 3.747}, "standard_errors_of_sampling": {"electron_barrier_ev": 0.073, "hole_barrier_ev": 0.08, "insulator_gap_ev": 0.049, "density_g_cm3": 0.05, "optical_permittivity": 0.031}, "standard_deviation_between_stacks_ev": 0.283, "with_the_glass_edges_from": {"r2scan": {"electron_barrier_ev": -0.622, "hole_barrier_ev": 2.405}, "hse06": {"electron_barrier_ev": -0.153, "hole_barrier_ev": 3.134}, "dielectric_dependent_pbe0_at_rest": {"electron_barrier_ev": 0.283, "hole_barrier_ev": 3.66}}, "partly_crystallised_but_counted_with_the_rest": {"stacks": "0 of 16", "cells_of_the_glass": "0 of 6"}, "estimate_for_four_sheets": {"how": "No such stack was calculated. Four free sheets' edges are placed by the potentials at their outermost sheet's atoms, in the monolayer's line-up. They are from a 6×6 k-mesh, which can widen the gap by about 0.1 eV.", "electron_barrier_ev": 0.365, "hole_barrier_ev": 3.611, "channel_gap_ev": 1.59}, "definitions": "The barrier for holes is the channel's valence edge less the insulator's, and that for electrons is the insulator's conduction edge less the channel's. By our own rule, the glass's valence edge passes over one filled level for every 20 anions, which in oxides usually puts it 0.2 to 0.7 eV under the highest, and with nitrogen can put it further. Its conduction edge passes over up to as many empty levels that are spread over fewer than ten atoms.", "run_times": ["r²SCAN and HSE06 on the channel in our DFT code, 2 runs (3 to 12 atoms): 24 to 45 s each on 16 vCPUs (AMD EPYC, Intel Xeon).", "melt, quench and vibrations of the glass with PET-MAD, 6 runs (116 atoms): 2,229 to 3,043 s each on 4 vCPUs (AMD EPYC).", "r²SCAN relaxation of the glass in our DFT code, 6 runs (116 atoms): 221 to 448 s each on 16 vCPUs (AMD EPYC).", "levels of the glass in our DFT code, once with HSE06 and twice with dielectric-dependent PBE0, 6 runs (116 atoms): 527 to 951 s each on 16 vCPUs (AMD EPYC, Intel Xeon).", "melt and quench of the film with PET-MAD, 16 runs (147 atoms): 1,095 to 5,265 s each on 4 vCPUs (AMD EPYC, Intel Xeon).", "relaxation of the sheet on the film with PET-MAD and D3, 16 runs (183 atoms): 230 to 842 s each on 4 vCPUs (AMD EPYC, Intel Xeon).", "r²SCAN+rVV10 relaxation of the stack in our DFT code, 16 runs (183 atoms): 98 to 645 s each on 16 vCPUs (AMD EPYC, Intel Xeon)."]}